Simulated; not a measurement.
{"formula": "CaC2O4·H2O", "space_group": "P2_1/c", "property": "effective masses", "method": {"name": "r²SCAN+rVV10 without spin–orbit coupling or phonons, as the bare bands' conductivity masses, averaged over each edge's carriers at 300 K", "program": "The DFT code and BoltzTraP2 26.3.1"}, "notes": ["A carrier's mass is the harmonic mean over directions.", "The distance to the next band is the least at one k-point, among the states within 0.1 eV of the edge.", "Coordinates of k are in the reciprocal axes of the conventional cell.", "The remaining notes are on the crystal's structure and ground state.", "The gap in r²SCAN+rVV10 is typically 20 to 30% too narrow, by our tests."], "caution": "Some of these results are doubtful; see the notes after them.", "values": {"electron_mass_mₑ": 5.7, "electron_masses_by_direction_mₑ": {"along b": 3.1, "along a": 5.5, "normal to the ab plane": 42}, "electron_density_of_states_mass_mₑ": 6.1, "effective_density_of_conduction_states_at_300_K_per_cm3": 3.8e+20, "conduction_bottom_at": "zone-boundary point k = (0.5, 0, 0)", "distance_to_the_next_conduction_band_eV": 0.0, "hole_mass_mₑ": 5.9, "hole_masses_by_direction_mₑ": {"along b": 2.7, "at 18° from a": 9.6, "at 18° from the normal to the ab plane": 30}, "hole_density_of_states_mass_mₑ": 8.5, "effective_density_of_valence_states_at_300_K_per_cm3": 6.2e+20, "valence_top_at": "zone-boundary point k = (0.5, 0, −0.5)", "distance_to_the_next_valence_band_eV": 0.0}, "structure": {"cell": {"a": 6.237, "b": 14.452, "c": 10.051, "beta": 109.91}, "sites": [["Ca", "4e", 0.0129, 0.1229, 0.0655], ["Ca", "4e", 0.0474, 0.1235, 0.4495], ["H", "4e", 0.3838, 0.7233, 0.5886], ["H", "4e", 0.4634, 0.6183, 0.932], ["H", "4e", 0.4944, 0.1219, 0.7141], ["H", "4e", 0.4811, 0.6328, 0.5471], ["C", "4e", -0.0027, 0.5726, 0.7487], ["C", "4e", 0.0326, 0.1802, 0.7581], ["C", "4e", 0.4383, 0.6164, 0.3113], ["C", "4e", 0.4918, 0.1268, 0.3211], ["O", "4e", 0.0094, 0.5342, 0.6396], ["O", "4e", 0.0071, 0.5341, 0.8623], ["O", "4e", 0.0431, 0.2191, 0.649], ["O", "4e", 0.043, 0.2184, 0.8724], ["O", "4e", 0.2301, 0.6237, 0.2931], ["O", "4e", 0.2851, 0.119, 0.3049], ["O", "4e", 0.3502, 0.6466, 0.0655], ["O", "4e", 0.3846, 0.6564, 0.6006], ["O", "4e", 0.403, 0.1043, 0.0732], ["O", "4e", 0.4269, 0.1033, 0.615]], "relaxed_in": "r²SCAN+rVV10", "starting_structure": "a measured one from the Crystallography Open Database"}, "ground_state": {"method": "r²SCAN+rVV10", "program": "dft", "energy_above_hull_meV_per_atom": 36, "magnetic_order": "none"}, "notes_on_the_results": {"notes": ["Two bands meet at the valence top, to within 5 meV."], "on_the_method": {"known_error": "We have no test on bands as narrow as its electrons' and holes', whose masses depend strongly on the functional, and whose real carriers often hop as small polarons."}}, "run_times": {"this_property": ["r²SCAN+rVV10 single point with band energies, 6 runs (80 atoms, 12 k-points): from 11 s (bands at 2 k-points) to 2.4 min (bands at 320 k-points) on 16 vCPUs (AMD EPYC), summing to 9.5 min.", "BoltzTraP2, band interpolation and Boltzmann transport (80 atoms, 22 bands, 359 irreducible k-points): 7 s on 4 vCPUs (AMD EPYC).", "Together these used 2.5 vCPU-hours."]}}